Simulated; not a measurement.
{"series": "Ions by the loss of Me from SiMeₙ(NCO), in the gas", "what_changes": "the number of Me ligands, n", "about": "These values are gathered from the members' own records, and the series may have further members that aren't given here. A pair of members is compared in the methods that have both. The methods disagree on it if two put it in opposite orders, each by more than any stated margin, and it's otherwise too close to tell if one is within that margin. Signs are counted likewise. A percentage is null where the mean size is within the margin. Agreement between methods doesn't show that they're right.", "quantities": [{"quantity": "the threshold at 0 K of dissociative attachment, with the electron on what is lost, in eV", "methods_and_checks": ["A threshold is the least energy that an electron has to bring for the parts at rest, with no barrier or resonance calculated, and a negative one means that the step gives out energy. Single points in PySCF, in a triple-zeta basis with diffuse functions (quadruple zeta for CCSD(T)), on ωB97X-D3(BJ) structures, with a shared spin–orbit shift and, unless the value is vertical, zero-point energy. A member may never have been made. Each ion has the lowest form that any start reached. Other isomers weren't searched for, and may lie lower. Thresholds of attachment aren't checked against measurements."], "members": [{"member": "e⁻ + SiMe(NCO) → Si(NCO) + CH3⁻", "ωB97M-V": 3.13, "PBE0-D3(BJ)": 3.09, "r²SCAN-D4": 2.99, "B2GP-PLYP-D3(BJ)": 3.09, "CCSD(T)": 3.06}, {"member": "e⁻ + SiMe2(NCO) → SiMe(NCO) + CH3⁻", "ωB97M-V": 2.25, "PBE0-D3(BJ)": 2.63, "r²SCAN-D4": 2.65, "B2GP-PLYP-D3(BJ)": 2.47, "CCSD(T)": 2.32}, {"member": "e⁻ + SiMe3(NCO) → SiMe2(NCO) + CH3⁻", "ωB97M-V": 4.0, "PBE0-D3(BJ)": 3.89, "r²SCAN-D4": 3.78, "B2GP-PLYP-D3(BJ)": 3.94, "CCSD(T)": 3.93}], "agreement": {"margin": 0.05, "all methods": {"on_each_member's_sign": {"agree": 3, "disagree": 0}, "on_each_pair's_order": {"agree": 3, "disagree": 0}}, "PBE0-D3(BJ) against ωB97M-V": {"on_each_member's_sign": {"agree": 3, "disagree": 0}, "on_each_pair's_order": {"agree": 3, "disagree": 0}, "mean_difference": 0.0767, "mean_absolute_difference_as_percent_of_the_mean_size": 5.7, "mean_absolute_difference_in_changes_between_members_as_percent_of_their_mean_size": 28.0}, "r²SCAN-D4 against ωB97M-V": {"on_each_member's_sign": {"agree": 3, "disagree": 0}, "on_each_pair's_order": {"agree": 3, "disagree": 0}, "mean_difference": 0.0133, "mean_absolute_difference_as_percent_of_the_mean_size": 8.1, "mean_absolute_difference_in_changes_between_members_as_percent_of_their_mean_size": 35.4}, "B2GP-PLYP-D3(BJ) against ωB97M-V": {"on_each_member's_sign": {"agree": 3, "disagree": 0}, "on_each_pair's_order": {"agree": 3, "disagree": 0}, "mean_difference": 0.04, "mean_absolute_difference_as_percent_of_the_mean_size": 3.4, "mean_absolute_difference_in_changes_between_members_as_percent_of_their_mean_size": 16.0}, "CCSD(T) against ωB97M-V": {"on_each_member's_sign": {"agree": 3, "disagree": 0}, "on_each_pair's_order": {"agree": 3, "disagree": 0}, "mean_difference": -0.0233, "mean_absolute_difference_as_percent_of_the_mean_size": 2.2, "mean_absolute_difference_in_changes_between_members_as_percent_of_their_mean_size": 8.0}}}, {"quantity": "the threshold at 0 K of dissociative ionisation, in eV", "methods_and_checks": ["A threshold is the least energy that an electron has to bring for the parts at rest, with no barrier or resonance calculated, and a negative one means that the step gives out energy. Single points in PySCF, in a triple-zeta basis with diffuse functions (quadruple zeta for CCSD(T)), on ωB97X-D3(BJ) structures, with a shared spin–orbit shift and, unless the value is vertical, zero-point energy. A member may never have been made. Each ion has the lowest form that any start reached. Other isomers weren't searched for, and may lie lower. The check that follows covers only the members that are marked as within it. On 16 measured thresholds of dissociative ionisation (of halomethanes, three hydrides and three carbonyls), ωB97M-V is off by a mean of 0.25 eV (2.1%), which passes the limit of 3% that was set beforehand, as do its trends."], "members": [{"member": "e⁻ + SiMe(NCO) → Si(NCO)⁺ + CH3 + 2 e⁻", "ωB97M-V": 9.91, "PBE0-D3(BJ)": 10.08, "r²SCAN-D4": 9.97, "B2GP-PLYP-D3(BJ)": 9.91, "CCSD(T)": 10.02}, {"member": "e⁻ + SiMe2(NCO) → SiMe(NCO)⁺ + CH3 + 2 e⁻", "ωB97M-V": 10.6, "PBE0-D3(BJ)": 10.69, "r²SCAN-D4": 10.55, "B2GP-PLYP-D3(BJ)": 10.62, "CCSD(T)": 10.74}, {"member": "e⁻ + SiMe3(NCO) → SiMe2(NCO)⁺ + CH3 + 2 e⁻", "ωB97M-V": 10.42, "PBE0-D3(BJ)": 10.39, "r²SCAN-D4": 10.26, "B2GP-PLYP-D3(BJ)": 10.37, "CCSD(T)": 10.54}], "agreement": {"margin": 0.05, "all methods": {"on_each_member's_sign": {"agree": 3, "disagree": 0}, "on_each_pair's_order": {"agree": 3, "disagree": 0}}, "PBE0-D3(BJ) against ωB97M-V": {"on_each_member's_sign": {"agree": 3, "disagree": 0}, "on_each_pair's_order": {"agree": 3, "disagree": 0}, "mean_difference": 0.0767, "mean_absolute_difference_as_percent_of_the_mean_size": 0.9, "mean_absolute_difference_in_changes_between_members_as_percent_of_their_mean_size": 29.0}, "r²SCAN-D4 against ωB97M-V": {"on_each_member's_sign": {"agree": 3, "disagree": 0}, "on_each_pair's_order": {"agree": 3, "disagree": 0}, "mean_difference": -0.05, "mean_absolute_difference_as_percent_of_the_mean_size": 0.9, "mean_absolute_difference_in_changes_between_members_as_percent_of_their_mean_size": 31.9}, "B2GP-PLYP-D3(BJ) against ωB97M-V": {"on_each_member's_sign": {"agree": 3, "disagree": 0}, "on_each_pair's_order": {"agree": 3, "disagree": 0}, "mean_difference": -0.01, "mean_absolute_difference_as_percent_of_the_mean_size": 0.2, "mean_absolute_difference_in_changes_between_members_as_percent_of_their_mean_size": 10.1}, "CCSD(T) against ωB97M-V": {"on_each_member's_sign": {"agree": 3, "disagree": 0}, "on_each_pair's_order": {"agree": 3, "disagree": 0}, "mean_difference": 0.123, "mean_absolute_difference_as_percent_of_the_mean_size": 1.2, "mean_absolute_difference_in_changes_between_members_as_percent_of_their_mean_size": 4.3}}}, {"quantity": "the threshold at 0 K of dissociative attachment, with the electron on what remains, in eV", "methods_and_checks": ["A threshold is the least energy that an electron has to bring for the parts at rest, with no barrier or resonance calculated, and a negative one means that the step gives out energy. Single points in PySCF, in a triple-zeta basis with diffuse functions (quadruple zeta for CCSD(T)), on ωB97X-D3(BJ) structures, with a shared spin–orbit shift and, unless the value is vertical, zero-point energy. A member may never have been made. Each ion has the lowest form that any start reached. Other isomers weren't searched for, and may lie lower. Thresholds of attachment aren't checked against measurements."], "members": [{"member": "e⁻ + SiMe(NCO) → Si(NCO)⁻ + CH3", "ωB97M-V": 2.03, "PBE0-D3(BJ)": 1.68, "r²SCAN-D4": 1.47, "B2GP-PLYP-D3(BJ)": 1.82, "CCSD(T)": 1.82}, {"member": "e⁻ + SiMe2(NCO) → SiMe(NCO)⁻ + CH3", "ωB97M-V": 1.55, "PBE0-D3(BJ)": 1.58, "r²SCAN-D4": 1.48, "B2GP-PLYP-D3(BJ)": 1.56, "CCSD(T)": 1.48}, {"member": "e⁻ + SiMe3(NCO) → SiMe2(NCO)⁻ + CH3", "ωB97M-V": 2.46, "PBE0-D3(BJ)": 2.45, "r²SCAN-D4": 2.34, "B2GP-PLYP-D3(BJ)": 2.44, "CCSD(T)": 2.39}], "agreement": {"margin": 0.05, "all methods": {"on_each_member's_sign": {"agree": 3, "disagree": 0}, "on_each_pair's_order": {"agree": 2, "disagree": 0, "too_close_to_tell": 1}}, "PBE0-D3(BJ) against ωB97M-V": {"on_each_member's_sign": {"agree": 3, "disagree": 0}, "on_each_pair's_order": {"agree": 3, "disagree": 0}, "mean_difference": -0.11, "mean_absolute_difference_as_percent_of_the_mean_size": 6.5, "mean_absolute_difference_in_changes_between_members_as_percent_of_their_mean_size": 41.8}, "r²SCAN-D4 against ωB97M-V": {"on_each_member's_sign": {"agree": 3, "disagree": 0}, "on_each_pair's_order": {"agree": 2, "disagree": 0, "too_close_to_tell": 1}, "mean_difference": -0.25, "mean_absolute_difference_as_percent_of_the_mean_size": 12.4, "mean_absolute_difference_in_changes_between_members_as_percent_of_their_mean_size": 53.8}, "B2GP-PLYP-D3(BJ) against ωB97M-V": {"on_each_member's_sign": {"agree": 3, "disagree": 0}, "on_each_pair's_order": {"agree": 3, "disagree": 0}, "mean_difference": -0.0733, "mean_absolute_difference_as_percent_of_the_mean_size": 4.0, "mean_absolute_difference_in_changes_between_members_as_percent_of_their_mean_size": 24.2}, "CCSD(T) against ωB97M-V": {"on_each_member's_sign": {"agree": 3, "disagree": 0}, "on_each_pair's_order": {"agree": 3, "disagree": 0}, "mean_difference": -0.117, "mean_absolute_difference_as_percent_of_the_mean_size": 5.8, "mean_absolute_difference_in_changes_between_members_as_percent_of_their_mean_size": 15.4}}}]}